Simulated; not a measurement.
{"formula": "LiBr3", "space_group": "R-3m", "property": "refractive index and optical absorption", "method": {"name": "r²SCAN+rVV10 by independent particles, moved to HSE06's gap, without excitons, local fields, phonons or spin–orbit coupling", "program": "dft", "known_error": "In our tests on 54 crystals with direct gaps over 1.2 eV, it missed the refractive index measured below the gap by 3% on average, while Abbe numbers were about a quarter too high, and absorption near the edge was often only half the measured."}, "notes": ["Local fields, which are strong in a molecule or a molecular ion, would lower the index most along its bonds, and can halve the birefringence.", "The onsets share the error of HSE06's gap. In our tests on 150 semiconductors to which it gave 1 to 4 eV, HSE06 missed the measured gap by 0.3 eV on average, and was up to about 1 eV too narrow in ionic ones.", "Coordinates of k are in the reciprocal axes of the conventional cell.", "The remaining notes are on the crystal's structure and ground state.", "The gap of a halide in r²SCAN+rVV10 is typically 25 to 35% too narrow, by our tests."], "caution": "Some of these results are doubtful; see the notes after them.", "structure": {"cell": {"a": 4.036, "c": 23.472}, "sites": [["Li", "3a", 0, 0, 0], ["Br", "3b", 0, 0, 0.5], ["Br", "6c", 0, 0, 0.3915]], "relaxed_in": "r²SCAN+rVV10", "starting_structure": "a calculated one from the Open Quantum Materials Database"}, "values": {"refractive_index_at_long_wavelengths": 2.25, "electronic_permittivity": 5.06, "refractive_index_at_589_nm": 2.49, "refractive_index_at_589_nm_by_polarisation": {"across c": 1.75, "along c": 3.54}, "birefringence_at_long_wavelengths": 1.363, "birefringence_at_589_nm": 1.799, "abbe_number": null, "onset_of_direct_absorption_at_1_per_μm_eV": 2.58, "onset_above_band_gap_eV": 0.4, "onset_of_direct_absorption_at_10_per_μm_eV": 3.18, "direct_absorption_at_589_nm_per_μm": 0, "efficiency_of_an_ideal_solar_cell_0.5_μm_thick_by_direct_absorption_percent": 9.7}, "ground_state": {"method": "r²SCAN+rVV10", "program": "dft", "energy_above_hull_meV_per_atom": 40, "magnetic_order": "none"}, "notes_on_the_results": {"notes": ["Every transition is moved up by 0.86 eV, which makes the least direct gap 2.36 eV, as in HSE06. The band gap in HSE06 is 2.18 eV, and without phonons nothing is absorbed between the two.", "The transition across r²SCAN+rVV10's least direct gap, at the zone-boundary point k = (0, 0, 1.5), is forbidden or nearly so: its Kane energy 2|p|²/m is under 0.01 eV. The first transition at that point whose mean Kane energy is 1 eV or more lies 0.89 eV higher.", "Some polarisation reaches 1 per μm at 2.53 eV, and at 2.68 eV all of them do, a spread of 0.15 eV. By axis, it is first reached at 2.68 eV across c and 2.53 eV along c.", "Up to 9 eV, the mean ε₂, smoothed by 0.1 eV, has a peak of 12 at 3.9 eV.", "The mean index rises by 0.2853 from 656 to 486 nm, for an Abbe number of 5.2, which doesn't count, since the crystal absorbs at or near those wavelengths.", "Sunlight (AM1.5G) offers 10.9 mA/cm² above the band gap of 2.18 eV, of which a film 500 nm thick on a mirror, with no reflection at its front, absorbs 5.7 by direct transitions. With only the radiative loss of a perfect absorber with that gap, a film's efficiency would be 9.7%.", "Spin–orbit coupling, which is left out, narrows the least direct gap by 0.18 eV, and may move the onsets by as much.", "The remaining notes are on the crystal's structure and ground state.", "An estimate puts this formula's other structure higher. It rests on a stored DFT result in the DFT code's r²SCAN, shifted by a fit to the scale of the DFT code's r²SCAN+rVV10. Only the shift depends on a structure that a learned potential relaxed."]}, "run_times": {"this_property": ["HSE06 single point with band energies (4 atoms, 196 k-points, bands at 1 k-point): 9 s on 16 vCPUs (Intel Xeon).", "r²SCAN+rVV10 single point with independent-particle optics (4 atoms, 196 k-points, 33 bands, k·p interpolation between the k-points): 20 s on 4 vCPUs (Intel Xeon).", "r²SCAN+rVV10 single point with independent-particle optics (4 atoms, 196 k-points, 1 k-point for the optics, 9 empty bands): 12 s on 4 vCPUs (Intel Xeon).", "Together these used 4.5 vCPU-minutes."]}}